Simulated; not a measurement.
{"material": "amorphous As₃₁Se₄₀Te₂₉", "family": "selector and phase-change alloys", "design": {"base": "Se", "second": "As", "second_percent": 31, "third": "Te", "third_percent": 29, "fourth": null, "fourth_percent": 0}, "nominal_atomic_percent": {"As": 31.0, "Se": 40.0, "Te": 29.0}, "method": "One cell of this glass, which learned potentials quenched from the melt and DFT then relaxed. One cell's values scatter about the glass's. The melts were cooled under a load, which was chosen to bring six trial glasses near their measured densities. So fast a quench leaves more disorder than a real glass has, and the composition may really crystallise or unmix. VASP then calculated the cells in r²SCAN+rVV10 at one k-point, without spin. A cell counts as relaxed if no force is over 0.15 eV/Å. A learned potential proposes how the ions follow a strain or a field, and directions in which it slides are pinned. That can leave one cell's modulus a fifth too high. The moduli are Voigt's averages, an upper bound. Neighbours are counted within 0.4 Å of the sum of their covalent radii but not across four-membered rings, and their means are over the atoms. The mean bond length averages each kind of bond's median. The formation energy is from the elements' crystals and molecules, whose runs had their own cutoff and k-meshes, with no correction. The electrons' responses are plain r²SCAN's. The spectrum is of independent electrons on a finer mesh, with the empty bands raised by HSE06's shift. Tauc's line is fitted where α is 100,000 to 400,000 per cm. The index is at 1550 nm, from that spectrum alone. The index leaves out the defects' absorption, below the Tauc gap or under 0.25 eV in r²SCAN. A nearly gapless cell's index can be a fifth from the others'.", "check_against_measurements": {"summary": "Against measurements on chalcogenide films and glasses, this method's mean error, and its root-mean-square error in a change, were: density 3% low and 4% (32 cases, and 1 with no value); Young's modulus 14% low and 20% (32 cases); index 7% high and 11% (18 cases); dielectric constant κ 4% high and 24% (8 cases, and 2 with no value); Tauc gap 22% low and 29% (27 cases). Over amorphous materials of all sorts, they were 1% high and 2% for 50 bond lengths, and 1% high and 13% for 53 coordination numbers. Between like materials the Tauc gap did no better than predicting no change. There were too few cases to judge dielectric constant κ. No formation energy or thermal conductivity was compared.", "properties": {"density": {"bar": "met", "least_change_taken_as_resolved": "10%"}, "Young's modulus": {"bar": "missed, with an error in a change of 20%, against a bar of 13% and 44% for predicting no change", "least_change_taken_as_resolved": "22%"}, "refractive index": {"bar": "missed, with an error in a change of 11%, against a bar of 3.5% and 22% for predicting no change", "least_change_taken_as_resolved": "13%"}, "mean bond length": {"bar": "missed, with an error in a change of 2.7% among films, against a bar of 2% and 22% for predicting no change", "least_change_taken_as_resolved": "4%"}, "mean coordination number": {"bar": "missed, with an error in a change of 13% (15% among films), against a bar of 10% and 69% for predicting no change", "least_change_taken_as_resolved": "17%"}}, "failed": {"Tauc gap, between like materials": "an error in a change of 29%, against a bar of 9% and 24% for predicting no change"}}, "atoms_in_the_cell": {"As": 32, "Se": 41, "Te": 30}, "density_g_per_cm3": 4.934, "youngs_modulus_gpa": 14.408, "mean_coordination": 2.369, "mean_bond_length_angstrom": 2.532, "formation_energy_ev_per_atom": 0.028, "static_dielectric_constant": 20.744, "refractive_index": 3.493, "tauc_gap_ev": 0.959, "bulk_modulus_gpa": 13.521, "shear_modulus_gpa": 5.448, "electronic_dielectric_constant": 11.058, "hse06_gap_between_levels_at_gamma_ev": 1.13, "failures": [], "structure_from_the_learned_potential": {"cubic_cell_side_angstrom": 14.776, "positions_angstrom": {"As": [[6.063, 9.479, 13.298], [4.539, 10.656, 9.492], [8.921, 14.774, 0.692], [8.357, 5.042, 4.575], [13.968, 7.05, 11.44], [6.585, 11.66, 6.978], [11.251, 0.96, 3.141], [9.165, 5.787, 10.648], [14.259, 7.057, 0.492], [9.705, 5.381, 2.478], [8.978, 4.201, 13.823], [13.237, 10.199, 0.992], [10.049, 1.92, 5.147], [6.135, 3.228, 1.647], [5.689, 14.521, 13.901], [4.454, 11.744, 0.489], [5.549, 3.638, 8.902], [13.583, 12.239, 4.756], [5.318, 6.888, 10.892], [3.862, 1.009, 0.269], [12.537, 11.538, 11.655], [13.695, 3.29, 1.279], [4.427, 1.452, 6.188], [2.879, 14.201, 11.701], [14.346, 6.374, 7.694], [2.149, 5.635, 9.613], [0.821, 0.018, 3.767], [4.685, 6.613, 2.264], [10.049, 11.836, 13.828], [0.35, 9.567, 6.768], [9.485, 8.975, 1.318], [2.108, 4.736, 0.449]], "Se": [[5.294, 4.603, 3.476], [14.092, 13.246, 2.627], [5.932, 12.583, 9.127], [10.35, 7.607, 3.172], [5.045, 1.151, 2.353], [8.769, 10.854, 7.64], [4.932, 1.302, 8.545], [7.9, 2.696, 4.327], [10.808, 14.148, 14.135], [11.016, 5.356, 13.327], [14.535, 8.644, 2.282], [4.415, 7.636, 13.033], [5.029, 4.525, 6.802], [14.312, 4.439, 6.322], [7.771, 12.119, 13.957], [12.367, 8.399, 14.428], [13.232, 2.339, 3.441], [9.099, 7.968, 11.745], [4.915, 7.71, 4.41], [14.698, 14.1, 5.916], [0.638, 10.702, 4.662], [4.57, 11.321, 12.884], [2.215, 11.485, 9.19], [10.18, 11.776, 11.349], [3.625, 7.537, 9.273], [2.097, 1.98, 6.264], [0.081, 8.906, 10.116], [0.102, 11.204, 14.266], [2.977, 13.52, 3.675], [3.731, 4.089, 10.558], [7.159, 9.039, 1.862], [13.378, 5.505, 2.174], [2.288, 6.184, 2.371], [5.09, 0.371, 11.652], [7.505, 4.586, 11.918], [1.932, 7.974, 6.234], [7.507, 1.302, 13.939], [10.114, 2.073, 1.357], [1.298, 2.772, 1.596], [1.272, 5.945, 11.878], [5.181, 9.646, 7.441]], "Te": [[10.553, 1.821, 11.119], [2.262, 4.585, 6.346], [6.997, 9.083, 10.741], [2.466, 13.52, 0.455], [11.554, 13.712, 7.534], [13.451, 13.789, 10.608], [12.938, 7.985, 6.11], [12.737, 5.565, 9.654], [7.509, 14.667, 6.748], [10.615, 2.956, 8.566], [3.777, 13.611, 6.103], [10.315, 7.45, 7.513], [4.429, 10.187, 3.988], [7.757, 6.251, 8.509], [7.912, 6.038, 0.601], [8.969, 9.104, 5.748], [12.622, 9.975, 9.567], [10.156, 11.224, 2.506], [10.828, 4.472, 5.425], [1.558, 1.662, 12.084], [3.075, 9.608, 1.239], [9.292, 14.102, 8.931], [1.61, 9.285, 13.55], [12.336, 3.136, 12.717], [14.152, 0.247, 13.012], [12.712, 1.592, 7.433], [7.311, 11.169, 3.417], [8.832, 13.779, 4.589], [2.415, 13.994, 9.089], [4.576, 4.167, 14.469]]}}, "structure_relaxed_by_dft": {"cubic_cell_side_angstrom": 14.713, "positions_angstrom": {"As": [[6.148, 9.012, 13.37], [4.582, 10.395, 9.482], [9.049, 14.543, 1.066], [8.478, 5.281, 4.716], [13.584, 6.771, 10.828], [6.468, 11.86, 6.995], [11.32, 1.134, 3.499], [9.289, 5.749, 10.564], [14.016, 6.78, 14.697], [9.841, 5.225, 2.629], [9.289, 4.186, 13.77], [12.88, 9.854, 0.885], [10.007, 2.029, 5.473], [6.677, 3.156, 2.301], [5.839, 14.617, 14.213], [4.506, 11.579, 0.385], [5.352, 3.427, 9.281], [13.102, 12.963, 3.385], [5.331, 6.629, 10.822], [4.199, 1.35, 0.725], [12.33, 11.209, 11.602], [13.465, 2.888, 1.213], [3.833, 2.046, 6.599], [3.245, 13.759, 11.85], [0.174, 6.941, 7.078], [2.2, 5.439, 9.59], [0.789, 0.562, 3.915], [4.706, 6.463, 2.517], [10.34, 11.714, 14.149], [0.203, 10.385, 5.61], [9.833, 9.095, 2.093], [2.195, 4.64, 0.381]], "Se": [[5.26, 4.493, 3.784], [14.485, 14.27, 1.894], [5.57, 12.568, 9.13], [10.765, 7.317, 3.422], [5.599, 1.043, 2.698], [8.814, 11.288, 7.591], [4.273, 1.307, 8.863], [7.812, 2.914, 4.685], [11.137, 13.964, 0.005], [11.217, 5.264, 12.843], [14.38, 8.268, 1.863], [4.408, 7.363, 12.958], [4.424, 4.413, 7.339], [14.401, 5.442, 5.216], [8.208, 12.03, 0.283], [12.178, 8.2, 13.971], [13.202, 2.649, 3.653], [9.326, 7.941, 11.607], [4.846, 7.597, 4.66], [14.021, 14.006, 5.405], [14.59, 11.042, 3.308], [5.069, 11.071, 12.816], [2.267, 10.656, 8.575], [10.012, 11.857, 11.713], [3.629, 7.39, 9.201], [1.432, 2.216, 6.587], [14.509, 8.849, 9.965], [14.453, 11.239, 14.324], [2.602, 13.522, 3.88], [3.793, 4.314, 11.05], [7.43, 8.813, 2.374], [13.181, 5.235, 1.681], [2.268, 6.052, 2.427], [5.354, 0.275, 11.894], [7.68, 4.562, 11.945], [1.689, 8.659, 5.034], [7.862, 1.168, 14.095], [10.189, 2.126, 1.659], [1.223, 2.54, 1.03], [1.011, 5.978, 11.64], [5.653, 9.472, 7.564]], "Te": [[10.63, 1.486, 11.419], [1.789, 4.169, 4.732], [7.092, 8.961, 10.86], [2.662, 13.357, 14.407], [11.119, 13.71, 7.307], [13.599, 13.261, 10.554], [13.016, 8.556, 6.117], [13.277, 5.442, 8.597], [7.128, 0.058, 6.923], [10.434, 2.815, 9.016], [3.68, 13.695, 6.188], [10.065, 7.477, 7.588], [4.028, 9.981, 4.2], [7.747, 6.088, 8.392], [8.262, 6.066, 0.652], [8.563, 9.268, 5.852], [12.47, 10.156, 9.162], [10.403, 10.633, 4.188], [10.767, 4.566, 5.813], [1.76, 1.233, 11.686], [2.941, 9.52, 0.933], [9.099, 13.91, 9.059], [1.373, 9.588, 13.33], [12.655, 2.983, 12.553], [14.183, 0.179, 12.763], [12.4, 1.521, 7.573], [6.822, 10.971, 3.674], [8.386, 14.052, 4.674], [1.873, 13.098, 8.26], [4.762, 3.849, 14.683]]}}, "run_times": ["melt and quench on a learned NEP in LAMMPS, and an anneal on PET-MAD-S 1.6, 6 runs (97 to 103 atoms): 814 to 1,499 s each on 4 vCPUs (AMD EPYC, Intel Xeon).", "r²SCAN+rVV10 relaxation in VASP, 6 runs (97 to 103 atoms): 1,382 to 3,328 s each on 16 vCPUs (AMD EPYC, Intel Xeon).", "r²SCAN response to a field in VASP, 4 runs (97 to 103 atoms): 2,540 to 3,427 s each on 16 vCPUs (AMD EPYC).", "r²SCAN+rVV10 force constants in VASP, 4 runs (97 to 103 atoms): 635 to 1,044 s each on 16 vCPUs (AMD EPYC, Intel Xeon).", "r²SCAN+rVV10 elastic constants in VASP, 6 runs (97 to 103 atoms): 751 to 1,462 s each on 16 vCPUs (AMD EPYC, Intel Xeon).", "HSE06 levels in VASP, 4 runs (97 to 103 atoms): 154 to 370 s each on 16 vCPUs (AMD EPYC).", "r²SCAN optical spectrum in VASP, 4 runs (97 to 103 atoms): 423 to 846 s each on 16 vCPUs (AMD EPYC)."]}